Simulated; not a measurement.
{"formula": "C14H10CdN2O5", "space_group": "P2/c", "property": "spin–orbit splittings at the band edges", "method": {"name": "r²SCAN with spin–orbit coupling", "program": "dft", "known_error": "In our tests on 11 semiconductors with no atom heavier than tellurium, r²SCAN's split-off energies were typically 5% under the measured ones (in Carrier and Wei, arXiv:cond-mat/0403409), while its gaps are usually too narrow, and its spin splittings have had only one test against measurement (Sakano et al., arXiv:1205.3005)."}, "notes": ["The bands, and so the gap, were made self-consistent with spin–orbit coupling, with no atom moved.", "The crystal has an inversion, which with time reversal keeps every level twofold, so no band's spins are split.", "Coordinates of k are in the reciprocal axes of the conventional cell.", "The remaining notes are on the crystal's structure and ground state.", "The gap in r²SCAN+rVV10 is typically 20 to 30% too narrow, by our tests."], "caution": "The crystal's structure or ground state is in some doubt; see the notes after the results.", "structure": {"cell": {"a": 14.823, "b": 6.337, "c": 6.66, "beta": 91.03}, "sites": [["N", "4g", 0.4957, 0.0985, 0.0053], ["H", "4g", 0.0379, 0.1013, 0.1717], ["H", "4g", 0.1847, 0.0426, 0.9674], ["H", "4g", 0.3044, 0.3752, 0.6641], ["H", "4g", 0.3373, 0.1129, 0.4283], ["H", "4g", 0.4567, 0.4707, 0.121], ["Cd", "2e", 0, 0.6566, 0.25], ["C", "4g", 0.1459, 0.4435, 0.0917], ["C", "4g", 0.2355, 0.3435, 0.0694], ["C", "4g", 0.2445, 0.1347, 1.0035], ["C", "4g", 0.3122, 0.4638, 0.1132], ["C", "4g", 0.3293, 0.0473, 0.9815], ["C", "4g", 0.397, 0.3779, 0.0895], ["C", "4g", 0.4062, 0.1692, 0.0252], ["O", "2e", 0, 0.0066, 0.25], ["O", "4g", 0.0736, 0.3342, 0.0684], ["O", "4g", 0.1421, 0.364, 0.6378]], "relaxed_in": "r²SCAN+rVV10", "starting_structure": "a measured one from the Crystallography Open Database"}, "values": {"r²SCAN_gap_without_the_coupling_eV": 1.89, "r²SCAN_gap_with_the_coupling_eV": 1.89, "valence_top_at": "zone-boundary point k = (0.5, 0.5, 0)", "conduction_bottom_at": "zone-boundary point k = (0.5, 0.5, 0)", "valence_spin_splitting_meV": 0, "valence_spin_splitting_coefficient_α_eV_Å": 0, "conduction_spin_splitting_meV": 0, "conduction_spin_splitting_coefficient_α_eV_Å": 0}, "ground_state": {"method": "r²SCAN+rVV10", "program": "dft", "energy_above_hull_meV_per_atom": 224, "magnetic_order": "none"}, "notes_on_the_results": {"notes": ["Without the coupling, neither edge is a threefold level that lies clear of the other bands, so no split-off energy is given.", "The remaining notes are on the crystal's structure and ground state.", "Its volume ends 6% smaller than in the measured structure from which it began."]}, "run_times": {"this_property": ["r²SCAN single point, 2 runs (64 atoms): 10 s (18 k-points) and 13 s (60 k-points) on 16 vCPUs (AMD EPYC).", "r²SCAN single point with band energies, 2 runs (64 atoms, 18 k-points): 15 s (bands at 25 k-points) and 17 s (bands at 59 k-points) on 16 vCPUs (AMD EPYC).", "r²SCAN+SOC single point with band energies (64 atoms, 18 k-points, with a search for the band edges over many further k-points): 31 s on 16 vCPUs (AMD EPYC).", "Together these used 23 vCPU-minutes."]}}